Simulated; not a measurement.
{"formula": "Pt5InGe", "space_group": "P4/mmm", "property": "relaxed structure and formation energy", "method": {"name": "r²SCAN", "program": "our DFT code", "known_error": "On alloys and other crystals with few anions or none in our tests, it missed measured formation enthalpies by 0.05 eV per atom and volumes by 1.5% on average. Its competing phases and elements may have used any of our builds. Put on one zero, their energies agreed within 0.13 meV per atom in nine of ten, but about one magnetic run in fifty ended in another state."}, "notes": ["A learned potential took the relaxation's first steps, and DFT finished it. No distortion of lower symmetry was looked for, except any that an order of spins or orbitals brings, so the crystal may be unstable against one.", "The values with spin–orbit coupling rest on a further run, with no atom moved. All the others leave it out. In our tests on six compounds, our DFT code and VASP differed by 0.01 eV per atom on average in the coupling's effect on the formation energy.", "The hull is built from a list of measured and predicted phases of these elements, in the same method. Most of those were relaxed by a learned potential and then loosely by DFT, which in a few left the potential's cell as it was.", "In our tests the cohesive energies of 22 transition metals missed by 0.4 eV per atom on average, and a compound carries its elements' errors in proportion.", "The states at the Fermi level are averaged over about 0.1 eV.", "A label such as Pt1 counts that element's sites, in the structure's order.", "The formation energy is relative to fcc Pt, tetragonal In and diamond Ge.", "Our list of phases has no other structure of this formula, so none was compared."], "values": {"formation_energy_eV_per_atom": -0.451, "energy_above_hull_meV_per_atom": 0, "cohesive_energy_eV_per_atom": 5.41, "band_gap_eV": 0.0, "states_at_fermi_level_per_eV_per_atom": 0.43, "unenhanced_sommerfeld_coefficient_mJ_per_K2_per_mol_of_atoms": 1.0, "density_g_per_cm3": 16.88, "volume_Å3_per_atom": 16.34, "magnetic_order": "none", "formation_energy_with_spin_orbit_eV_per_atom": -0.408, "band_gap_with_spin_orbit_eV": 0.0, "states_at_fermi_level_with_spin_orbit_per_eV_per_atom": 0.44, "dimensions_of_bonding": 3, "is_polar": false, "nearest_neighbours_Å": {"Pt–Ge": 2.52, "Pt–In": 2.82}, "neighbours": {"Pt1": "4 In at 2.82 Å and 8 Pt at 2.87 Å [cuboctahedron]", "Pt2": "2 Ge at 2.52 Å (105° apart), 7 Pt (4 at 2.82, 2 at 2.87 and 1 at 3.07 Å) and 2 In at 2.87 Å", "In": "12 Pt (4 at 2.82 and 8 at 2.87 Å) [cuboctahedron]", "Ge": "8 Pt at 2.52 Å [cube]"}, "shortest_distances_of_other_pairs_Å": {"In–In": 3.99, "Ge–Ge": 3.99}, "lowest_mixture_of_other_formulas": [{"formula": "Pt7InGe2", "space_group": "I4/mmm", "share_of_atoms": 0.714, "formation_energy_eV_per_atom": -0.44, "structure_is_from": "Alexandria"}, {"formula": "Pt3In", "space_group": "Pm-3m", "share_of_atoms": 0.286, "formation_energy_eV_per_atom": -0.433, "structure_is_from": "the Materials Project"}], "energy_above_that_mixture_meV_per_atom": -13}, "structure": {"cell": {"a": 3.99, "c": 7.187}, "sites": [["Pt", "1a", 0, 0, 0], ["Pt", "4i", 0, 0.5, 0.2866], ["In", "1c", 0.5, 0.5, 0], ["Ge", "1b", 0, 0, 0.5]], "relaxed_in": "r²SCAN", "before_relaxation": {"source": "a calculated one, made by putting other elements into a structure from the Materials Project or the Crystallography Open Database and relaxing it with the learned potential PET-OMat", "space_group": "P4/mmm", "cell": {"a": 4.048, "c": 7.177}, "sites": [["Pt", "1a", 0, 0, 0], ["Pt", "4i", 0, 0.5, 0.2859], ["In", "1c", 0.5, 0.5, 0], ["Ge", "1b", 0, 0, 0.5]]}}, "notes_on_the_results": {"notes": ["The relaxed crystal is itself among the listed phases, one built by analogy with a form of Pt₅InSi.", "No lower state came from starting with parallel spins."]}, "run_times": {"relaxation_and_ground_state": ["Our DFT code, r²SCAN single point, 5 runs (7 atoms): from 5 s (294 k-points, light settings) to 16 s (810 k-points) on 4 vCPUs (AMD EPYC), summing to 53 s.", "Our DFT code, r²SCAN relaxation (7 atoms, 384 k-points, 5 steps): 13 s on 4 vCPUs (AMD EPYC).", "Our DFT code, r²SCAN single point with band energies (7 atoms, 384 k-points, bands at 175 k-points): 18 s on 4 vCPUs (AMD EPYC).", "Our DFT code, r²SCAN single point with density of states (7 atoms, 216 k-points, 1,728-point k-mesh for the density of states): 19 s on 4 vCPUs (AMD EPYC).", "Our DFT code, r²SCAN+SOC single point with density of states (7 atoms, 216 k-points, 1,728-point k-mesh for the density of states): 20 s on 16 vCPUs (AMD EPYC).", "Together these used 12 vCPU-minutes."]}}